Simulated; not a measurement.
{"formula": "MgGa2Se2S2", "space_group": "R-3m", "property": "point defect", "of": {"defect": "Si on Ga's site"}, "method": {"name": "DD-RSH-CAM supercell at one k-point, with the atoms held where r²SCAN+rVV10 left them after a search in PBEsol, and corrected for its size", "program": "VASP 6.6.1, with our DFT code for the band gap and the permittivities, and pydefect 0.10.1 for the correction", "known_error": "Seventeen donors' levels were 0.19 eV from measured ones on average, but the six deeper than 0.1 eV were 0.4 off and the worst 1.7."}, "notes": ["Charges from +1 to −1 were calculated, in a supercell of 49 atoms whose images lie 10.1 Å apart. There, at one mean-value k-point, away from Γ, VASP relaxed twelve defect structures with PBEsol, and then, with r²SCAN+rVV10, the best at each charge that the defect held. A relaxation stops, often at its first step in the second functional, once it is predicted to gain under 4 meV more in the first or 8 meV in the second, and that gain is counted. One that runs out of steps may have up to 50 meV left. The size correction (after Kumagai and Oba) uses a static permittivity of 6.6 to 10.4 by axis.", "VASP then ran DD-RSH-CAM on four of the defect's structures and on the perfect cell, with the atoms held. Those are the states that were stable in r²SCAN or might become so, and the hybrid hasn't tested any other charge. The valence-band top is the perfect cell's highest level, moved by r²SCAN's step from its k-point to the true top, and the gap of 3.0 eV is DD-RSH-CAM's by our DFT code. DD-RSH-CAM's share of exact exchange falls from 100% at short range to 17% at long range, which is the inverse of the crystal's electronic permittivity, and is half way between at 0.4 Å.", "Only the nearest neighbours are listed, so longer bonds may be left out.", "The remaining notes are on the crystal's structure and ground state.", "The gap in r²SCAN+rVV10 is typically 20 to 30% too narrow, by our tests."], "caution": "Some of these results are doubtful; see the notes after them.", "values": {"host_band_gap_eV": 2.99, "stable_charges": [1, -1], "further_charges_may_be_stable": true, "transition_levels": [{"charges": "+1/-1", "above_valence_band_eV": 2.7, "below_conduction_band_eV": 0.29}]}, "structure": {"cell": {"a": 3.806, "c": 37.604}, "sites": [["Mg", "3a", 0, 0, 0], ["Ga", "6c", 0, 0, 0.2401], ["Se", "6c", 0, 0, 0.1227], ["S", "6c", 0, 0, 0.2982]], "relaxed_in": "r²SCAN+rVV10", "starting_structure": "a calculated one, made by putting other elements into a structure from the Materials Project or the Crystallography Open Database and relaxing it with the learned potential PET-OMat"}, "ground_state": {"method": "r²SCAN+rVV10", "program": "our DFT code", "energy_above_hull_meV_per_atom": 0, "magnetic_order": "none"}, "notes_on_the_results": {"notes": ["As the Fermi level rises through the gap, the defect's charge goes from +1 to −1. (+1/−1) lies 2.70 eV above the valence-band top and 0.29 eV below the conduction-band bottom. It takes more than one electron at once (negative U), and there the charge 0 lies 0.14 eV higher.", "Counting from the valence-band top, the study from r²SCAN+rVV10's energies, in HSE06's gap of 2.4 eV, has (+1/0) at 2.08 eV. That puts (+1/0) 0.30 eV below HSE06's conduction-band bottom. That study's energy at a charge of 0 isn't plain r²SCAN's, whose self-interaction tends to spread a carrier. The trapped electron's energy is taken from its orbital, as calculated in the same structure without that carrier. Not all of that study's levels are settled.", "At a charge of +1, it has 1 S at 2.04 Å and 3 Se at 2.35 Å, where Ga had 1 S at 2.18 Å and 3 Se at 2.46 Å. At a charge of −1, it has 1 S at 2.11 Å and 2 Se at 2.53 Å, where Ga had 1 S at 2.18 Å and 3 Se at 2.46 Å (of which 1 Se is now 4.01 Å away), and lies 1.5 Å off the site.", "No starting structure put a second electron into the first one's distortion, so a state with two may lie lower than any here, which would deepen its level or add one."]}, "run_times": {"this_property": ["Our DFT code, r²SCAN DFPT permittivity and Born charges with their ground state (7 atoms, 98 k-points, further k-points of its own for the field's response): 13 s on 16 vCPUs (AMD EPYC).", "Our DFT code, RPA@r²SCAN dielectric matrix at one q-point with its ground state (7 atoms, 4 k-points, 656 empty bands, 150 eV screening cutoff): 6 s on 16 vCPUs (AMD EPYC).", "Our DFT code, DD-RSH-CAM single point (7 atoms, 100 k-points): 8.4 min on 16 vCPUs (AMD EPYC).", "Our DFT code, DD-RSH-CAM's screened stand-in single point with band energies (7 atoms, 100 k-points, bands at 2 k-points): 9.8 min on 16 vCPUs (AMD EPYC).", "Our DFT code, r²SCAN single point, 2 runs (7 atoms): 6 s (100 k-points) and 8 s (256 k-points) on 4 vCPUs (AMD EPYC).", "Our DFT code, r²SCAN single point with band energies, 2 runs (7 atoms, 100 k-points): 6 s (bands at 3 k-points) and 10 s (bands at 59 k-points) on 4 vCPUs (AMD EPYC).", "Our DFT code, HSE06 single point with band energies (7 atoms, 100 k-points, bands at 2 k-points): 6.7 min on 16 vCPUs (AMD EPYC).", "Our DFT code, r²SCAN single point with band energies (7 atoms, 128 k-points, bands at 4 k-points): 10 s on 4 vCPUs (Intel Xeon).", "Our DFT code, r²SCAN DFPT Γ-point phonons, permittivity and Born charges with their ground state (7 atoms, 98 k-points, further k-points of its own for the field's response): 14 s on 16 vCPUs (AMD EPYC).", "pydefect, finite-size charge corrections, 20 runs: 2 to 3 s each on 4 vCPUs (AMD EPYC), summing to 45 s.", "Its runs, timed or not, include those on the perfect crystal, and the semilocal search for the defect's structures."]}}